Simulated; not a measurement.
{"formula": "Ga3Al2P3S3", "space_group": "Pmm2", "property": "point defect", "of": {"defect": "Cr on Ga's site", "site": ["Ga", "2h", 0.5, 0.1678, 0.492]}, "method": {"name": "HSE06 supercell at one k-point, with the atoms held where r²SCAN left them after a search in PBEsol, and corrected for its size", "program": "VASP 6.6.1, with our DFT code for the band gap and the permittivities, our DFT code for the step to the valence-band top, and pydefect 0.10.1 for the correction", "known_error": "Twelve levels of V to Ni in five semiconductors, none an oxide or halide, lay 0.2 eV too near the valence band on average and up to 0.75. Any check of this hybrid's levels against measurement, here or in the notes, used r²SCAN's step from the supercell's highest filled level to the valence-band top. None was repeated with the hybrid's own step, which is used here. That step is calculated in our DFT code, and is taken to be the same in VASP."}, "notes": ["Where Cr has a partly filled d or f shell, its levels are less sure, since its structures and spins come from semilocal functionals, and a hybrid too can misplace such a shell.", "Only the nearest neighbours are listed, so longer bonds may be left out.", "The remaining notes are on the crystal's structure and ground state.", "The gap in r²SCAN is typically 20 to 30% too narrow, by our tests."], "caution": "Some of these results are doubtful; see the notes after them.", "structure": {"cell": {"a": 3.784, "b": 11.364, "c": 5.423}, "sites": [["Ga", "1a", 0, 0, 0], ["Ga", "2h", 0.5, 0.1678, 0.492], ["Al", "2g", 0, 0.344, 0.9824], ["P", "1c", 0.5, 0, 0.7445], ["P", "2g", 0, 0.1737, 0.2393], ["S", "1b", 0, 0.5, 0.2175], ["S", "2h", 0.5, 0.3362, 0.7348]], "relaxed_in": "r²SCAN", "starting_structure": "a calculated one, made by putting other elements into a structure from the Materials Project or the Crystallography Open Database and relaxing it with the learned potential PET-OMat"}, "values": {"host_band_gap_eV": 2.67, "stable_charges": [1, 0, -1, -2], "transition_levels": [{"charges": "+1/0", "above_valence_band_eV": 0.08, "below_conduction_band_eV": 2.59}, {"charges": "0/-1", "above_valence_band_eV": 1.19, "below_conduction_band_eV": 1.48}, {"charges": "-1/-2", "above_valence_band_eV": 2.34, "below_conduction_band_eV": 0.33}]}, "ground_state": {"method": "r²SCAN", "program": "our DFT code", "energy_above_hull_meV_per_atom": 37, "magnetic_order": "none"}, "notes_on_the_results": {"notes": ["Charges from +3 to −3 were calculated, in a supercell of 66 atoms whose images lie 10.8 Å apart. There, at one mean-value k-point, away from Γ, VASP relaxed 41 defect structures with PBEsol, and then, with r²SCAN, the best at each charge that the defect held. A relaxation stops, often at its first step in the second functional, once it is predicted to gain under 4 meV more in the first or 8 meV in the second, and that gain is counted. One that runs out of steps may have up to 50 meV left. The size correction (after Kumagai and Oba) uses a static permittivity of 8.6 to 10.1 by axis. Of two sites it is on the one that is lowest at a charge of +3, by 0.13 eV in PBEsol. Its other charges were started only there, and on another site its levels may differ.", "VASP then ran HSE06 on six of the defect's structures and on the perfect cell, with the atoms held. Those are the states that were stable in r²SCAN or might become so, with any other spin that lay lowest in PBEsol but that neither of the two could hold, and the hybrid hasn't tested any other charge. The valence-band top is the perfect cell's highest level, moved by HSE06's own step from its k-point to the true top, and the gap of 2.7 eV is HSE06's by our DFT code. The step from the perfect cell's highest filled level to the valence-band top is 0.23 eV, by two HSE06 runs in our DFT code on r²SCAN's structures: the perfect supercell at its one k-point, and the crystal's own cell on a k-mesh. Having only one k-point shifts that level, usually downwards through the exact exchange, and counting the step from it cancels that error.", "As the Fermi level rises through the gap, the defect's charge goes from +1 to 0, then −1, then −2. (+1/0) lies 0.08 eV above the valence-band top and 2.59 eV below the conduction-band bottom. (0/−1) lies 1.19 eV above the valence-band top and 1.48 eV below the conduction-band bottom. (−1/−2) lies 2.34 eV above the valence-band top and 0.33 eV below the conduction-band bottom.", "Counting from the valence-band top, the study from r²SCAN's energies, in the same gap, has (+1/0) at 0.42 eV; (0/−1) at 1.48 eV; (−1/−2) at 2.30 eV.", "At a charge of +1, with two unpaired electrons and 81% of the atoms' spin on one Cr, it has 1 S at 2.22 Å and 3 P at 2.31 Å, where Ga had 1 S at 2.32 Å and 3 P at 2.34 Å. At a charge of 0, with three unpaired electrons and 88% of the atoms' spin on one Cr, it has 1 S at 2.30 Å and 3 P at 2.35 Å, where Ga had 1 S at 2.32 Å and 3 P at 2.34 Å. At a charge of −1, with four unpaired electrons and 92% of the atoms' spin on one Cr, it has 3 P at 2.38 to 2.42 Å and 1 S at 2.38 Å, where Ga had 1 S at 2.32 Å and 3 P at 2.34 Å. At a charge of −2, with five unpaired electrons and 91% of the atoms' spin on one Cr, it has 3 P at 2.39 Å and 1 S at 2.39 Å, where Ga had 1 S at 2.32 Å and 3 P at 2.34 Å.", "In HSE06 some of the charge is in a band at a charge of +3 and −3, so those are left out.", "The level (+1/0) lies so near the valence-band top that the charge +1 may not be stable. HSE06 often makes so wide a gap too narrow, by a few tenths of an eV or, in the widest, by over 2 eV, so levels may lie further from one edge or both than is given, and one just inside the true gap may be missed."]}, "run_times": {"this_property": ["Our DFT code, r²SCAN single point (11 atoms, 40 k-points): 10 s on 4 vCPUs (Intel Xeon).", "Our DFT code, HSE06 single point with band energies (11 atoms, 36 k-points, bands at 4 k-points): 73 s on 16 vCPUs (Intel Xeon).", "Our DFT code, r²SCAN single point with band energies (11 atoms, 96 k-points, bands at 4 k-points): 18 s on 4 vCPUs (Intel Xeon).", "Our DFT code, r²SCAN DFPT Γ-point phonons, permittivity and Born charges with their ground state (11 atoms, 64 k-points, further k-points of its own for the field's response): 59 s on 16 vCPUs (Intel Xeon).", "pydefect, finite-size charge corrections, 49 runs: 2 to 4 s each on 4 vCPUs (AMD EPYC), summing to 2.1 min.", "Our DFT code, HSE06 single point of the perfect supercell for the step to the valence-band top (66 atoms, 1 k-point): 19 s on 16 vCPUs (Intel Xeon).", "Our DFT code, HSE06 single point with band edges for the step to the valence-band top (11 atoms, 105 k-points): 18 s on 16 vCPUs (Intel Xeon).", "Its runs, timed or not, include those on the perfect crystal, and the semilocal search for the defect's structures."]}}